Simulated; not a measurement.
{"formula": "ZrMnCuSi2", "space_group": "I-4m2", "property": "magnetocrystalline anisotropy and orbital moments", "method": {"name": "r²SCAN with spin–orbit coupling, in the projected form, by second variation, summed by tetrahedra", "program": "dft", "known_error": "On 20 ferromagnetic metals in our tests, given their measured structures and orders, it had the measured easy direction for 16 and the anisotropy constant within a factor of two for 10, but another order can reverse its sign. r²SCAN has no unique form for spins that can tilt. On 60 random magnets with small cells, in the DFT code but with smearing, older PAW data and coarser k-meshes, the spin–orbit part in its multicollinear form, which we trust less, differed from the projected form's by a median of 21%, and had the other sign for 6. In the projected form, second variation came within 10% of self-consistent runs for 56 of the 58 of those that had both."}, "notes": ["In the calculated order, spins are opposed in half of the Mn–Mn pairs at 3.74 Å and in all at 5.29 Å. The real crystal's pattern can be another.", "The anisotropy is for 0 K, and includes the dipolar energy. We haven't tested the orbital moments against measurements.", "The remaining notes are on the crystal's structure and ground state.", "r²SCAN can give a metal moments that are too large, or that the real one lacks, and can choose the wrong order."], "caution": "The crystal's structure or ground state is in some doubt; see the notes after the results.", "structure": {"cell": {"a": 3.742, "c": 10.454}, "sites": [["Zr", "2a", 0, 0, 0], ["Mn", "2c", 0, 0.5, 0.25], ["Cu", "2d", 0, 0.5, 0.75], ["Si", "4e", 0, 0, 0.3898]], "relaxed_in": "r²SCAN", "starting_structure": "a calculated one from the Open Quantum Materials Database"}, "values": {"anisotropy_constant_MJ_per_m3": -0.63, "anisotropy_energy_meV_per_magnetic_atom": -0.29, "easy_plane_at_right_angles_to": "[−0.16 0 1]", "direction_is_clear_of_the_k_point_error": true, "orbital_moments_μB": {"spins along [−0.16 0 1]": {"Zr": 0.0, "Mn": 0.012}, "spins along [1 0 0.02]": {"Zr": -0.003, "Mn": 0.023}}}, "ground_state": {"method": "r²SCAN", "program": "dft", "energy_above_hull_meV_per_atom": 52, "magnetic_order": "antiferromagnetic"}, "notes_on_the_results": {"notes": ["Spin–orbit coupling is added to the collinear state by second variation. In r²SCAN the spin moments within atomic spheres are Zr ±0.03; Mn ±2.77; Si ±0.04 and 0.00 μB.", "The spins lie in the plane at right angles to [−0.16 0 1]. Along [−0.16 0 1] they cost 0.287 meV per magnetic atom more, so K = −0.63 MJ/m³, to within about 0.02 from the k-points and how they are summed. The order has less symmetry than the crystal, and this is for the domain whose spins are reversed by the shortest step along a and kept by that along b.", "In meV per magnetic atom, the energy along [1 0 0.02] less that along [−0.16 0 1] is made of −0.310 from spin–orbit coupling in second variation with smearing, −0.002 from removing the smearing and +0.025 from the dipolar fields between the atoms (without a sample's shape). Half the change in each element's spin–orbit energy is Zr −0.055, Mn −0.280, Cu +0.029, Si −0.004. That splits what two elements cause together equally between them, and would add up to the first part if second order were exact.", "Orbital moments are means over a site's atoms, projected on orthogonalised (Löwdin) atomic orbitals, in second variation, and positive where parallel to the atom's spin.", "The dipolar part is summed over the spin density of the run without spin–orbit coupling. It leaves out each atom's field on itself, taking an atom to be all the points that lie nearest to it. With touching spheres as the atoms, it would be +0.022 meV per magnetic atom, in place of +0.025.", "In its projected form, r²SCAN sees the spin density only along the direction that is being tested, so a tilt of the spins away from that direction has no exchange field.", "The finest k-mesh has 2,304 points. The directions' energies are summed on it by tetrahedra, which have no smearing but converge more slowly with the k-mesh. The density, the spin and orbital moments and the elements' shares have a Gaussian smearing of 0.1 eV. The PAW data and the cutoff, of 528 eV, are the defaults of the DFT code.", "The remaining notes are on the crystal's structure and ground state.", "In its magnetic order, a distortion strains the crystal by up to 0.6% and shifts atoms by up to 0.02 Å, which is averaged out in the structure that is given."]}, "run_times": {"this_property": ["r²SCAN single point (10 atoms, 288 k-points, spin-polarised): 22 s on 8 vCPUs (Intel Xeon).", "NumPy and SciPy, dipolar sum over the spin density: 4 s on 8 vCPUs (Intel Xeon).", "r²SCAN single point with force-theorem magnetic anisotropy, continued from the converged state (10 atoms, 288 k-points, 2,304-point k-mesh for the non-self-consistent bands, spin-polarised): 6.1 min on 8 vCPUs (Intel Xeon).", "Together these used 52 vCPU-minutes."]}}